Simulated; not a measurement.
{"formula": "CaScPd2", "space_group": "P4/mmm", "property": "plasma frequency and Fermi velocity", "method": {"name": "r²SCAN", "program": "The DFT code and BoltzTraP2 26.3.1", "known_error": "In our tests on 28 metals, its plasma frequencies missed the measured ones by 13% in the median and were mostly too high, most of all in the magnets Fe and FeSn, at 1.7 and 2.6 times the measured."}, "notes": ["BoltzTraP2 interpolated the bands from 243 irreducible k-points. The sums over the Fermi surface are at 300 K, without spin–orbit coupling. The plasma frequency is Drude's, unscreened. All electrons are taken to have one mean free path λ, which isn't calculated. Correlations that make electrons heavier are left out."], "values": {"plasma_frequency_eV": 5.64, "rms_fermi_velocity_1e5_m_per_s": 6.88, "resistivity_times_mean_free_path_1e-16_ohm_m2": 11.3, "lowest_plasma_frequency_eV": 5.61, "highest_plasma_frequency_eV": 5.7, "resistivity_times_mean_free_path_along_best_axis_1e-16_ohm_m2": 10.6, "resistivity_times_mean_free_path_along_worst_axis_1e-16_ohm_m2": 11.7}, "structure": {"cell": {"a": 3.358, "c": 7.001}, "sites": [["Ca", "1a", 0, 0, 0], ["Sc", "1b", 0, 0, 0.5], ["Pd", "2h", 0.5, 0.5, 0.2863]], "relaxed_in": "r²SCAN", "starting_structure": "a calculated one from the Alexandria database"}, "ground_state": {"method": "r²SCAN", "program": "dft", "energy_above_hull_meV_per_atom": 0, "magnetic_order": "none"}, "notes_on_the_results": {"notes": ["The plasma frequency is 5.61 eV in the ab plane and 5.70 along c, with a root mean square of 5.64. On their own k-mesh, these sums have 0.51 states per eV and atom at the Fermi level.", "The resistivity times λ is 11.7 × 10⁻¹⁶ Ω m² in the ab plane and 10.6 along c, with a harmonic mean of 11.3."]}, "run_times": {"this_property": ["r²SCAN single point with band energies, 3 runs (4 atoms, 576 k-points): from 11 s (bands at 105 k-points) to 16 s (bands at 320 k-points) on 4 vCPUs (AMD EPYC), summing to 41 s.", "BoltzTraP2, band interpolation and Boltzmann transport, 2 runs (4 atoms): 9 s (4 bands, 105 irreducible k-points) and 9 s (5 bands, 243 irreducible k-points) on 4 vCPUs (AMD EPYC).", "Together these used 3.9 vCPU-minutes."]}}